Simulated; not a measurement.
{"formula": "BaAl4Sb2O12", "space_group": "I4/m", "property": "large polarons", "method": {"name": "r²SCAN, by Fröhlich's model and Feynman's solution of it, from the band masses, the Born charges and the vibrations at Γ", "program": "dft", "known_error": "In our tests on six simple semiconductors and halides, the electrons' coupling lay within 20% of the value that follows from measurements in five (listed by Devreese, arXiv:cond-mat/0004497) and was half of it in CuCl (whose measured phonon we took from memory), and holes, edges of d or f bands and compounds of Pb, Bi or Po weren't tested."}, "notes": ["Spin–orbit coupling is left out. Where an edge is made of the levels of Sb, other than s levels, it can change that carrier's mass severalfold, and the other values change with the mass.", "Masses are in electron masses, at the polar phonons' energy from each band edge, and α is the Fröhlich coupling. The model leaves out short-range forces, which can trap a carrier whatever its α.", "The remaining notes are on the crystal's structure and ground state.", "The gap in r²SCAN is typically 20 to 30% too narrow, by our tests."], "caution": "Some of these results are doubtful; see the notes after them.", "values": {"electron_frohlich_coupling": 2.21, "electron_polaron_binding_meV": 148, "electron_polaron_mass_m_e": 0.71, "hole_frohlich_coupling": 4.9, "hole_polaron_binding_meV": 343, "hole_polaron_mass_m_e": 8.5, "mean_longitudinal_polar_phonon_meV": 65}, "structure": {"cell": {"a": 9.88, "c": 8.784}, "sites": [["Ba", "4e", 0, 0, 0.2153], ["Al", "16i", 0.1499, 0.3341, 0.1654], ["Sb", "8h", 0.1628, 0.6495, 0], ["O", "8h", 0.1495, 0.1997, 0], ["O", "8h", 0.1582, 0.4525, 0], ["O", "16i", 0.0382, 0.6688, 0.1743], ["O", "16i", 0.1564, 0.2024, 0.3315]], "relaxed_in": "r²SCAN", "starting_structure": "a calculated one from the Materials Project"}, "ground_state": {"method": "r²SCAN", "program": "dft", "energy_above_hull_meV_per_atom": 0, "magnetic_order": "none"}, "notes_on_the_results": {"notes": ["ε∞ is 3.33 and ε₀ is 11.1, and 1/ε∞ − 1/ε₀, as a mean over directions, is 0.210. The longitudinal polar modes that screen most lie between 14 and 104 meV. One mean stands for them only roughly.", "Electrons, at Γ: the conductivity mass is 0.46, and α uses ⟨√m⟩² = 0.46. Summed over the polar modes, α is 2.21, and with a mean phonon of 65 meV the length √(ħ/2mω) is 11.3 Å. The polaron is bound by 148 meV, and its mass is 0.71.", "Holes, at Γ: the conductivity mass is 2.3, and α uses ⟨√m⟩² = 2.3. Summed over the polar modes, α is 4.90, and with a mean phonon of 65 meV the length √(ħ/2mω) is 5.1 Å. The polaron is bound by 343 meV, and its mass is 8.5. So heavy a carrier, with so short a length, may really be a small polaron, which this model doesn't describe."]}, "run_times": {"this_property": ["r²SCAN DFPT Γ-point phonons, permittivity and Born charges with their ground state (38 atoms, 3×3×3 k-mesh, further k-points of its own for the field's response): 86 s on 16 vCPUs (AMD EPYC).", "r²SCAN single point with band energies (38 atoms, 3×3×3 k-mesh, bands at 49 k-points): 23 s on 16 vCPUs (AMD EPYC).", "Together these used 29 vCPU-minutes."]}}